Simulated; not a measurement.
{"formula": "KAgTeCl6", "space_group": "P312", "property": "band gap", "method": {"name": "HSE06, without phonons or spin–orbit coupling, but for the values that name the coupling", "program": "dft", "known_error": "In our tests on 80 compounds of Cu or Ag, HSE06 missed the measured gap by 0.35 eV on average, and was usually too narrow."}, "notes": ["HSE06's band edges were sought on its k-mesh, at points where the ground state's bands lie at or near their edges, and where its own levels pointed to a narrower gap. So a place that symmetry doesn't fix is usually taken from those bands, and is only rough.", "The change that spin–orbit coupling makes to the gap is from HSE06 made self-consistent with it.", "Coordinates of k are in the reciprocal axes of the conventional cell."], "structure": {"cell": {"a": 6.923, "c": 6.423}, "sites": [["K", "1a", 0, 0, 0], ["Ag", "1d", "1/3", "2/3", 0.5], ["Te", "1f", "2/3", "1/3", 0.5], ["Cl", "6l", 0.378, 0.019, 0.7295]], "relaxed_in": "r²SCAN+rVV10", "starting_structure": "a calculated one from the Alexandria database"}, "values": {"band_gap_eV": 3.66, "gap_type": "indirect", "valence_top_at": "A", "conduction_bottom_at": "near k = (0.33, 0.33, 0.22)", "least_direct_gap_eV": 3.69, "least_direct_gap_at": "near k = (0.33, 0.33, 0.22)", "band_gap_with_spin_orbit_eV": 3.26, "gap_type_with_spin_orbit": "indirect, but nearly direct", "least_direct_gap_with_spin_orbit_eV": 3.29}, "ground_state": {"method": "r²SCAN+rVV10", "program": "dft", "energy_above_hull_meV_per_atom": 40, "band_gap_eV": 2.66, "band_gap_with_spin_orbit_eV": 2.28, "magnetic_order": "none"}, "notes_on_the_results": {"notes": ["The remaining notes are on the crystal's structure and ground state.", "The crystal's relaxation began in space group P1 with 9 atoms in the primitive cell, and ended within 0.03 Å of the higher symmetry of space group P312."]}, "run_times": {"this_property": ["HSE06 single point with band energies, 2 runs (9 atoms): 35 s (3×3×3 k-mesh, bands at 3 k-points) and 73 s (48 k-points, bands at 7 k-points) on 16 vCPUs (Intel Xeon).", "HSE06+SOC single point with band energies (9 atoms, 3×3×3 k-mesh, bands at 3 k-points): 3.3 min on 16 vCPUs (AMD EPYC).", "Together these used 81 vCPU-minutes."]}}